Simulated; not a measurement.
{"formula": "Sn3I4Br2", "space_group": "P-3m1", "property": "refractive index and optical absorption", "method": {"name": "r²SCAN+rVV10 by independent particles, moved to HSE06's gap, without excitons, local fields, phonons or spin–orbit coupling", "program": "dft", "known_error": "In our tests on 54 crystals with direct gaps over 1.2 eV, it missed the refractive index measured below the gap by 3% on average, while Abbe numbers were about a quarter too high, and absorption near the edge was often only half the measured."}, "notes": ["Local fields would lower the index and the absorption most for light polarised perpendicular to its layers. In our tests on four layered semiconductors, that index less the one within the layers was 0.2 to 0.6 too high, so a large birefringence may be half the real one, and a small one many times too small or of the wrong sign. If p, d or f levels of I form a band edge, spin–orbit coupling mixes them, which can brighten a weak or forbidden transition, though not one that parity forbids, and can shrink the spread between polarisations.", "The onsets share the error of HSE06's gap. In our tests on 31 oxides and halides of Zn, Cd, Ga, In, Ge, Sn or Sb, HSE06's gap was nearly always narrower than the measured one, by 0.55 eV on average.", "The remaining notes are on the crystal's structure and ground state.", "The gap of a halide in r²SCAN+rVV10 is typically 25 to 35% too narrow, by our tests.", "With spin–orbit coupling a gap in r²SCAN+rVV10 is usually too narrow, so it needn't be nearer the real one than the gap without."], "caution": "Some of these results are doubtful; see the notes after them.", "structure": {"cell": {"a": 4.428, "c": 20.394}, "sites": [["Sn", "1a", 0, 0, 0], ["Sn", "2d", "1/3", "2/3", 0.3239], ["I", "2d", "1/3", "2/3", 0.0924], ["I", "2d", "1/3", "2/3", 0.5829], ["Br", "2c", 0, 0, 0.2469]], "relaxed_in": "r²SCAN+rVV10", "starting_structure": "a calculated one from the Open Quantum Materials Database"}, "values": {"refractive_index_at_long_wavelengths": 2.51, "electronic_permittivity": 6.31, "refractive_index_at_589_nm": 2.75, "refractive_index_at_589_nm_by_polarisation": {"across c": 2.78, "along c": 2.7}, "birefringence_at_long_wavelengths": 0.071, "birefringence_at_589_nm": 0.083, "abbe_number": null, "onset_of_direct_absorption_at_1_per_μm_eV": 2.63, "onset_above_band_gap_eV": 0.37, "onset_of_direct_absorption_at_10_per_μm_eV": 3.29, "direct_absorption_at_589_nm_per_μm": 0, "efficiency_of_an_ideal_solar_cell_0.5_μm_thick_by_direct_absorption_percent": 10.9}, "ground_state": {"method": "r²SCAN+rVV10", "program": "dft", "energy_above_hull_meV_per_atom": 27, "magnetic_order": "none"}, "notes_on_the_results": {"notes": ["Every transition is moved up by 0.40 eV, which makes the least direct gap 2.29 eV, as in HSE06. The band gap in HSE06 is 2.26 eV, and without phonons nothing is absorbed between the two.", "The transition across r²SCAN+rVV10's least direct gap, at A, is weak: its Kane energy 2|p|²/m is 0.55 eV, as a mean over polarisations (0.00 across c and 1.6 along c). The first transition at that point whose mean Kane energy is 1 eV or more lies 1.21 eV higher.", "Direct absorption that is under 1 per μm, but can still matter in a thick piece, begins at the least direct gap of 2.29 eV.", "Some polarisation reaches 1 per μm at 2.32 eV, and at 2.72 eV all of them do, a spread of 0.39 eV. By axis, it is first reached at 2.72 eV across c and 2.32 eV along c. In between, the strongest absorption falls back to 1.4 per μm, at 2.44 eV.", "Up to 9 eV, the mean ε₂, smoothed by 0.1 eV, has a peak of 14 at 4.8 eV.", "The mean index rises by 0.2287 from 656 to 486 nm, for an Abbe number of 7.7, which doesn't count, since the crystal absorbs at or near those wavelengths.", "Sunlight (AM1.5G) offers 9.6 mA/cm² above the band gap of 2.26 eV, of which a film 500 nm thick on a mirror, with no reflection at its front, absorbs 6.1. With only the radiative loss of a perfect absorber with that gap, a film's efficiency would be 10.9%.", "Spin–orbit coupling, which is left out, narrows the least direct gap by 0.19 eV, and may move the onsets by as much. The absorption at 589 nm could then be much stronger."]}, "run_times": {"this_property": ["HSE06 single point with band energies (9 atoms, 36 k-points, bands at 3 k-points): 19 s on 16 vCPUs (AMD EPYC).", "r²SCAN+rVV10 single point with independent-particle optics (9 atoms, 98 k-points, 121 bands, k·p interpolation between the k-points): 75 s on 4 vCPUs (Intel Xeon).", "r²SCAN+rVV10 single point with independent-particle optics (9 atoms, 98 k-points, 1 k-point for the optics, 20 empty bands): 41 s on 4 vCPUs (Intel Xeon).", "Together these used 13 vCPU-minutes."]}}